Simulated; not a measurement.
{"formula": "BiAlO3", "space_group": "Pmc2_1", "property": "phonon spectrum", "method": {"name": "harmonic phonons by finite displacements in r²SCAN", "program": "The DFT code for the forces and phonopy 4.13 for the dynamical matrices, with our own scripts for the force constants, their interpolation and the sums", "known_error": "In our tests of r²SCAN on insulators without moments, the highest optical frequency at Γ, without any longitudinal shift, was typically 1.3% from the measured one (91 crystals) and the entropy at 298 K 1.2% (62), with nine in ten within about 6 and 4%, but one soft polar mode was 30% too low. Those tests had phonopy's usual interpolation, and not this one, which hasn't been tested against measurement. It's least sure for the softest sound waves, which it can make too stiff or too soft, and so for the displacements, above all in layers, chains or molecules."}, "notes": ["The force constants are from frozen waves at 9 distinct wavevectors, on a superlattice that is at least 13 Å across.", "The LO–TO splitting is from Born charges and ε∞ found by perturbation theory with r²SCAN.", "The optical frequencies at Γ are without the shift of the longitudinal modes.", "The sums over the modes are given whether or not the crystal survives to each temperature, and leave out anharmonicity and thermal expansion.", "An instability between the calculated wavevectors could be missed, as could a weak one to a uniform strain.", "The Debye temperature is that of a Debye spectrum with the same mean frequency, and can lie far from the usual one, which rests on the sound waves.", "Wavevectors q are in the reciprocal axes of the conventional cell.", "The vibrations are calculated without spin–orbit coupling, which can shift them with such heavy atoms.", "The remaining notes are on the crystal's structure and ground state.", "With spin–orbit coupling a gap in r²SCAN is usually too narrow, so it needn't be nearer the real one than the gap without."], "caution": "The crystal's structure or ground state is in some doubt; see the notes after the results.", "structure": {"cell": {"a": 3.637, "b": 5.593, "c": 5.75}, "sites": [["Bi", "2a", 0, 0.1952, 0], ["Al", "2b", 0.5, 0.2953, 0.4372], ["O", "2a", 0, 0.2381, 0.3819], ["O", "2b", 0.5, 0.0222, 0.6247], ["O", "2b", 0.5, 0.4635, 0.144]], "relaxed_in": "r²SCAN", "starting_structure": "a calculated one from the Alexandria database"}, "values": {"has_imaginary_modes": false, "highest_frequency_cm-1": 795, "optical_frequencies_at_gamma_cm-1": [51, 62, 86, 124, 164, 192, 224, 295, 303, 308, 337, 359, 385, 391, 401, 409, 412, 417, 461, 496, 534, 586, 589, 681, 684, 689, 754], "highest_longitudinal_frequency_at_gamma_cm-1": 790, "frequencies_at_zone_boundary_cm-1": {"q = (1/2, 1/2, 0)": [42, 63, 97, 117, 118, 131, 157, 212, 218, 249, 299, 303, 305, 332, 380, 395, 427, 428, 435, 450, 484, 498, 509, 529, 547, 568, 613, 653, 737, 774], "q = (0, 0, 1/2)": [45, 45, 48, 48, 110, 110, 206, 206, 212, 212, 254, 254, 321, 321, 373, 373, 413, 413, 419, 419, 447, 447, 563, 563, 601, 601, 686, 686, 742, 742], "q = (0, 1/2, 0)": [46, 49, 73, 76, 105, 110, 197, 203, 205, 217, 268, 319, 331, 344, 346, 360, 389, 411, 420, 435, 451, 494, 528, 537, 589, 642, 684, 684, 687, 795], "q = (0, 1/2, 1/2)": [46, 46, 78, 78, 129, 129, 216, 216, 244, 244, 287, 287, 334, 334, 346, 346, 373, 373, 428, 428, 429, 429, 555, 555, 635, 635, 686, 686, 739, 739], "q = (1/2, 0, 0)": [46, 59, 101, 105, 123, 137, 150, 219, 226, 261, 272, 310, 314, 317, 375, 390, 392, 400, 418, 432, 486, 496, 517, 550, 557, 616, 626, 647, 713, 775], "q = (1/2, 1/2, 1/2)": [54, 54, 109, 109, 115, 115, 148, 148, 276, 276, 308, 308, 338, 338, 343, 343, 410, 410, 417, 417, 520, 520, 534, 534, 564, 564, 627, 627, 758, 758], "q = (1/2, 0, 1/2)": [57, 57, 119, 119, 122, 122, 197, 197, 261, 261, 274, 274, 322, 322, 374, 374, 410, 410, 443, 443, 495, 495, 498, 498, 586, 586, 629, 629, 759, 759]}, "dispersion_cm-1": {"(ζ, 0, 0)": {"ζ = 0": [0, 0, 0, 51, 62, 124, 164, 192, 224, 233, 295, 303, 308, 337, 359, 385, 395, 401, 412, 417, 461, 496, 534, 580, 586, 589, 681, 684, 743, 754], "ζ = 1/4*": [67, 68, 77, 83, 114, 121, 193, 200, 215, 267, 279, 306, 335, 337, 342, 356, 392, 410, 423, 431, 470, 475, 535, 554, 570, 589, 646, 674, 730, 775], "ζ = 1/2": [46, 59, 101, 105, 123, 137, 150, 219, 226, 261, 272, 310, 314, 317, 375, 390, 392, 400, 418, 432, 486, 496, 517, 550, 557, 616, 626, 647, 713, 775]}, "(0, ζ, 0)": {"ζ = 0": [0, 0, 0, 51, 62, 86, 125, 164, 224, 254, 295, 303, 313, 337, 359, 385, 391, 401, 409, 417, 461, 495, 534, 544, 586, 646, 681, 684, 689, 790], "ζ = 1/4*": [39, 40, 49, 67, 89, 112, 133, 192, 215, 253, 276, 304, 324, 336, 347, 378, 389, 411, 416, 430, 449, 498, 524, 544, 589, 644, 682, 684, 688, 792], "ζ = 1/2": [46, 49, 73, 76, 105, 110, 197, 203, 205, 217, 268, 319, 331, 344, 346, 360, 389, 411, 420, 435, 451, 494, 528, 537, 589, 642, 684, 684, 687, 795]}, "(0, 0, ζ)": {"ζ = 0": [0, 0, 0, 51, 64, 86, 124, 170, 192, 262, 299, 303, 308, 337, 359, 391, 399, 409, 412, 414, 417, 496, 534, 568, 589, 616, 681, 689, 729, 754], "ζ = 1/4*": [27, 30, 49, 53, 79, 118, 130, 197, 201, 240, 270, 296, 312, 338, 354, 385, 399, 410, 416, 427, 433, 461, 563, 564, 585, 614, 682, 688, 733, 751], "ζ = 1/2": [45, 45, 48, 48, 110, 110, 206, 206, 212, 212, 254, 254, 321, 321, 373, 373, 413, 413, 419, 419, 447, 447, 563, 563, 601, 601, 686, 686, 742, 742]}}, "density_of_states": {"bin_width_cm-1": 40, "percent_of_modes": [0, 9, 9, 3, 3, 5, 6, 7, 7, 7, 9, 4, 4, 6, 5, 3, 4, 1, 3, 3]}, "mean_frequency_cm-1": 367, "mean_frequency_by_element_cm-1": {"Bi": 105, "Al": 416, "O": 439}, "debye_temperature_of_the_mean_frequency_K": 705, "widest_gap_cm-1": 0, "zero_point_energy_meV_per_atom": 68.3, "vibrational_free_energy_meV_per_atom": {"50 K": 68, "100 K": 66, "200 K": 56, "298 K": 40, "600 K": -47, "1000 K": -218}, "vibrational_entropy_J_per_K_mol_atoms": {"50 K": 1.9, "100 K": 5.5, "200 K": 13.1, "298 K": 19.8, "600 K": 34.6, "1000 K": 46.7}, "isochoric_heat_capacity_J_per_K_mol_atoms": {"50 K": 3.4, "100 K": 7.5, "200 K": 14.6, "298 K": 18.8, "600 K": 23.0, "1000 K": 24.2}, "isochoric_specific_heat_at_298_K_J_per_g_K": 0.33, "mean_on_site_force_constant_N_per_m": {"Bi": 206, "Al": 312, "O": 210}, "rms_displacement_along_one_axis_at_298_K_Å": {"Bi": 0.078, "Al": 0.065, "O": 0.079}, "rms_displacement_along_one_axis_at_0_K_Å": {"Bi": 0.031, "Al": 0.043, "O": 0.055}, "rms_displacement_by_axis_at_298_K_Å": {"Bi": {"a": 0.081, "b": 0.087, "c": 0.065}, "Al": {"a": 0.06, "b": 0.067, "c": 0.069}, "O": {"a": 0.079, "b": 0.08, "c": 0.077}}}, "ground_state": {"method": "r²SCAN", "program": "dft", "energy_above_hull_meV_per_atom": 59, "magnetic_order": "none"}, "notes_on_the_results": {"notes": ["For the interpolation, each force constant, apart from the dipoles' part, which is summed by Ewald's method, is shared among its pair's periodic images, with weights that fall as the seventh power of their distance, and the shares are then adjusted to meet Born and Huang's conditions of rotational invariance and zero stress. That leaves the modes at the superlattice's own wavevectors as they were calculated.", "The zone's boundary is listed only where a wave doubles the cell. The softest mode there has 92% of its kinetic energy on Bi, and moves the atoms mostly along b. Bi moves furthest.", "The spectrum has no gap wider than 6 cm⁻¹.", "The dispersion's lines are in the reciprocal axes of the conventional cell, and run from Γ up to the wave that doubles the primitive cell. A point with * is interpolated, which is least sure for the lowest branches, and can make a real mode imaginary, or an imaginary one real. At ζ = 0 the longitudinal modes have their shift for that direction.", "The remaining notes are on the crystal's structure and ground state.", "Another structure of this formula, one built by analogy with a form of BiGaO₃, in space group Pcca, lies 13 meV per atom below the crystal.", "Another structure of this formula, a measured one (COD 4002369) in space group R3c, lies 6 meV per atom below the crystal.", "Without spin–orbit coupling, a wide gap in r²SCAN of an oxide of Bi is typically within about 10% of the measured edge of absorption."]}, "run_times": {"this_property": ["r²SCAN single point, 83 runs: from 18 s (10 atoms, 128 k-points) to 68 s (20 atoms, 64 k-points) on 4 vCPUs (Intel Xeon), summing to 59 min.", "r²SCAN single point, 30 runs (40 atoms, 32 k-points): 20 to 47 s each on 16 vCPUs (Intel Xeon), summing to 13 min.", "r²SCAN DFPT permittivity and Born charges with their ground state (10 atoms, 72 k-points, further k-points of its own for the field's response): 29 s on 4 vCPUs (Intel Xeon).", "phonopy, phonon spectrum and thermal properties from given force constants (10 atoms): 3 s on 4 vCPUs (AMD EPYC).", "phonopy, phonon spectrum and thermal properties from given force constants (10 atoms): 13 s on 1 vCPU (Intel Xeon).", "phonopy, phonon density of states from given force constants (10 atoms): 4 s on 1 vCPU (Intel Xeon).", "phonopy, phonon dispersion from given force constants (10 atoms): 1 s on 1 vCPU (Intel Xeon).", "Together these used 7.5 vCPU-hours."]}}